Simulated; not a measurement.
{"step": "Al(CH3)3* + MoOCl4* → Al(CH3)3Cl* + MoOCl3*", "face": "Mo(321)", "about": "Part of a network of reactions for the thermal atomic layer deposition of Mo on itself. The slab was cut from the crystal at rev-vdW-DF2's lattice (a = 3.149 Å), and is 8.2 Å thick, with its lowest 45% of atoms held. It has narrow (110) terraces, between close-packed steps. In rev-vdW-DF2's tests of this slab with Cl, CO and an adatom, a finer k-mesh than the energies' moved an energy of adsorption by up to 0.02 eV (0.9%), a wider cell (where the site was the same) by 0.010 eV (0.5%), and more held layers by 0.007 eV (0.4%), where the percentages are of those energies' mean size.", "method": "Plane-wave PAW DFT in our DFT code. rev-vdW-DF2 made the structures and vibrations, from starts that learned potentials proposed, and r²SCAN+rVV10, optB88-vdW and RPBE are single points on those structures. optB88-vdW is close kin to rev-vdW-DF2, so their agreement shows little, and RPBE has no dispersion, so it binds large fragments too weakly. A star marks what is adsorbed. Each fragment is alone in its cell on a clean face, where a film that grows is crowded and rough. Energies are electronic, with no zero-point energy unless they say so. The slab is Mo66, with its lowest 30 atoms held, in a cell of 1.11 nm² by 25 Å, with a dipole correction. Its k-mesh is 2×2 shifted for structures and 3×3 for energies, which are extrapolated from a Gaussian smearing of 0.2 eV. Each energy had a search for lower electronic states. rev-vdW-DF2's also tested for a magnet, and the other methods have spin only where it found one. Reactants and products are each at their lowest found, and apart, from runs that aren't among those timed here. For a metal complex that any cycle doses, a whole silane, H2, O2, O3 and N2O, that is only among the forms in which it lands from the gas.", "search": "The learned potential PET-MAD began 36 scans and 80 guesses with the bonds half made, and refined the lowest.", "known_errors": ["Against 9 binding energies of H, O and small molecules on Ru, Rh and Ir, derived from measurements, the mean absolute error was 0.33 eV (29% of the mean size) in rev-vdW-DF2, 0.49 (43%) in r²SCAN+rVV10, 0.33 (29%) in optB88-vdW and 0.29 (25%) in RPBE. In rev-vdW-DF2, all of them were too strong. RPBE's error is mostly that of NH₃ and two alkanes, which it binds too weakly or not at all. In rev-vdW-DF2, 7 differences between them of over 0.2 eV (0.61 on average) were 25% off, and 100% had the right sign. So rev-vdW-DF2 missed our pass mark (0.2 eV and 25%, with differences under 50% off and 85% right in sign). Trends between faces are barely tested. No measured case had a halogen, a precursor or a large ligand, or was on Mo or a compound.", "In all 26 whole reactions that were checked against tabulated enthalpies (of metal halides, carbonyls and RuO₄), all four methods put the way from the gaseous precursor to the film too far uphill, by a mean 1.6 to 1.9 eV a molecule (47% to 57% of the mean size). Their spread doesn't show this error, and how it's shared among the steps is unknown.", "A random 162 steps were searched again on PET-MAD alone, about three times as hard and from another seed. In rev-vdW-DF2 its top was over 0.1 eV lower (about 14% of a typical barrier) in 24, and that much higher in 11. Only 10 of the lower ones were converged saddles that lead to the products, and those were at most 0.5 eV lower.", "As a test of the program alone, VASP made r²SCAN+rVV10 single points on the same structures for 1099 steps of smaller fragments without spin. Its barriers differed from our DFT code's by a mean 0.004 eV (0.6% of their mean size), and by at most 0.03."], "outcome": "Its barrier is unknown, which doesn't show that the step is slow. The search with the potential found no path from these reactants to these products.", "reaction_energy_eV": {"rev-vdW-DF2": -0.31, "r²SCAN+rVV10": -0.33, "optB88-vdW": -0.3, "RPBE": -0.22, "range": "0.11 eV, 38% of their mean size (0.03 eV without RPBE)", "signs": "agree"}, "run_times": ["a search for a fragment's poses with the learned potential PET-MAD (112 atoms): 1,056 s on 16 vCPUs (AMD EPYC).", "a search for a step's saddles with the learned potential PET-MAD (118 atoms): 1,904 s on 16 vCPUs (AMD EPYC)."]}